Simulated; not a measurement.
{"formula": "Cs3InO3", "space_group": "P2_1/c", "property": "relaxed structure and formation energy", "method": {"name": "r²SCAN+rVV10", "program": "our DFT code", "known_error": "On compounds with a large volume per atom in our tests, it missed measured formation enthalpies by 0.06 eV per atom and volumes by 1.7% on average. Its competing phases and elements may have used any of our builds. Put on one zero, their energies agreed within 0.13 meV per atom in nine of ten, but about one magnetic run in fifty ended in another state."}, "notes": ["A learned potential took the relaxation's first steps, and DFT finished it. No distortion of lower symmetry was looked for, except any that an order of spins or orbitals brings, so the crystal may be unstable against one.", "The hull is built from a list of measured and predicted phases of these elements, in the same method. Most of those were relaxed by a learned potential and then loosely by DFT, which in a few left the potential's cell as it was.", "A label such as Cs1 counts that element's sites, in the structure's order.", "The formation energy is relative to bcc Cs, fcc In and O₂ molecules.", "The gap in r²SCAN+rVV10 is typically 20 to 30% too narrow, by our tests."], "structure": {"cell": {"a": 8.149, "b": 7.226, "c": 11.713, "beta": 95.13}, "sites": [["Cs", "4e", 0.045, 0.1184, 0.1558], ["Cs", "4e", 0.3524, 0.1709, 0.9294], ["Cs", "4e", 0.3751, 0.6789, 0.8063], ["In", "4e", 0.1565, 0.5833, 0.0676], ["O", "4e", 0.0991, 0.0528, 0.4077], ["O", "4e", 0.2497, 0.6596, 0.5412], ["O", "4e", 0.2901, 0.0617, 0.6928]], "relaxed_in": "r²SCAN+rVV10", "before_relaxation": {"source": "a calculated one from the Materials Project", "space_group": "P2_1/c", "cell": {"a": 8.208, "b": 7.352, "c": 11.835, "beta": 95.45}, "sites": [["Cs", "4e", 0.0483, 0.1229, 0.156], ["Cs", "4e", 0.3488, 0.1675, 0.9276], ["Cs", "4e", 0.3744, 0.6791, 0.8064], ["In", "4e", 0.1563, 0.5841, 0.0669], ["O", "4e", 0.0987, 0.0528, 0.4087], ["O", "4e", 0.2459, 0.6609, 0.5397], ["O", "4e", 0.2915, 0.0571, 0.6919]]}}, "values": {"formation_energy_eV_per_atom": -1.599, "energy_above_hull_meV_per_atom": 0, "cohesive_energy_eV_per_atom": 3.53, "band_gap_eV": 2.82, "gap_is_direct": true, "least_direct_gap_eV": 2.82, "density_g_per_cm3": 5.43, "volume_Å3_per_atom": 24.53, "magnetic_order": "none", "dimensions_of_bonding": 3, "is_polar": false, "nearest_neighbours_Å": {"In–O": 2.04, "Cs–O": 2.86}, "neighbours": {"Cs1": "6 O at 2.98 to 3.63 Å [1 more O at 3.81 Å]", "Cs2": "5 O (3 at 2.87 to 2.88, 1 at 3.23 and 1 at 3.71 Å) and 7 Cs at 3.69 to 3.95 Å [1 more O at 4.39 Å]", "Cs3": "5 O at 2.86 to 3.24 Å", "In": "4 O (2 at 2.04, 1 at 2.13 and 1 at 2.14 Å) [InO₄, with angles of 86 to 120°]", "O1": "2 In at 2.13 and 2.14 Å (94° apart) and 4 Cs at 2.87 to 3.41 Å", "O2": "1 In at 2.04 Å and 6 Cs at 2.88 to 3.24 Å", "O3": "1 In at 2.04 Å and 6 Cs (4 at 2.86 to 3.12 and 2 at 3.63 to 3.71 Å)"}, "shortest_distances_of_other_pairs_Å": {"In–In": 3.12, "Cs–In": 3.61}, "lowest_mixture_of_other_formulas": [{"formula": "Cs8In2O7", "space_group": "P2_1/c", "share_of_atoms": 0.883, "formation_energy_eV_per_atom": -1.539, "structure_is_from": "the Materials Project"}, {"formula": "CsIn3O5", "space_group": "Pnma", "share_of_atoms": 0.117, "formation_energy_eV_per_atom": -1.862, "structure_is_from": "the Materials Project"}], "energy_above_that_mixture_meV_per_atom": -22}, "notes_on_the_results": {"notes": ["Through its 4 O, In shares an edge with 1 In. That count leaves out Cs.", "An estimate puts this formula's other structure higher. It rests on a stored DFT result in ABINIT's r²SCAN, shifted by a fit to the scale of our DFT code's r²SCAN+rVV10. Only the shift depends on a structure that a learned potential relaxed. The nearest is in space group C2/m, and is estimated to lie about 10 meV per atom higher.", "The relaxed crystal is itself among the listed phases, one from the Materials Project, and the Materials Project or the COD lists a sample in its space group.", "No moments survive from a start with parallel spins.", "The band gap is direct, at Γ. The valence bands are as high at a point near k = (0.05, 0, −0.39), to within 0.01 eV. Here k is in the reciprocal axes of the conventional cell."]}, "run_times": {"relaxation_and_ground_state": ["The learned potential PET-MAD, first guess at the structure, which DFT may not use (28 atoms): 13 s on 4 vCPUs (AMD EPYC).", "Our DFT code, r²SCAN+rVV10 single point, 2 runs (28 atoms): 45 s (60 k-points) and 46 s (18 k-points, spin-polarised) on 4 vCPUs (Intel Xeon 6975P-C).", "Our DFT code, r²SCAN+rVV10 relaxation (28 atoms, 18 k-points, 5 steps): 43 s on 4 vCPUs (Intel Xeon 6975P-C).", "Our DFT code, r²SCAN+rVV10 single point with band energies, 3 runs (28 atoms, 18 k-points): from 24 s (bands at 10 k-points) to 35 s (bands at 12 k-points) on 4 vCPUs, summing to 91 s.", "Together these used 16 vCPU-minutes."]}}